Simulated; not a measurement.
{"formula": "KNiF3", "space_group": "Pm-3m", "property": "electric field gradients and quadrupole couplings", "method": {"name": "r²SCAN+U (U = 2.4 eV on Ni)", "program": "dft", "known_error": "In our tests on 74 crystals, none a known magnet or with a U, 83 quadrupole couplings lay typically 10% from the measured ones, but small ones can be far off, and in four salts with nearly degenerate d orbitals Fe's Mössbauer splittings were mostly 1.6 to 3 times too large."}, "notes": ["The gradients are for atoms at rest. Vzz is the tensor's principal value of largest size.", "The gradients are those of the magnetic state, whose order, uneven filling of the orbitals or slight distortion can give a site a gradient or an asymmetry that the structure's symmetry forbids. Where it makes a site's atoms differ, the largest is given.", "The remaining notes are on the crystal's structure and ground state.", "In our tests on five chlorides and bromides, the gap in r²SCAN with a U was up to 1.5 eV too narrow. We have tested no fluoride, whose gap may be several eV too narrow.", "r²SCAN+U can choose the wrong magnetic order, or give one to a crystal that really has none."], "caution": "The crystal's structure or ground state is in some doubt; see the notes after the results.", "values": {"sites": {"K": {"Vzz_1e21_V_per_m2": 0.0}, "Ni": {"Vzz_1e21_V_per_m2": 0.0}, "F": {"Vzz_1e21_V_per_m2": 10.8, "asymmetry": 0.0, "Vzz_axis": "along ⟨100⟩ (towards a neighbouring Ni)"}}}, "structure": {"cell": {"a": 4.016}, "sites": [["K", "1a", 0, 0, 0], ["Ni", "1b", 0.5, 0.5, 0.5], ["F", "3c", 0, 0.5, 0.5]], "relaxed_in": "r²SCAN+U (U = 2.4 eV on Ni)", "starting_structure": "a measured one from the Crystallography Open Database"}, "ground_state": {"method": "r²SCAN+U", "program": "dft", "energy_above_hull_meV_per_atom": 0, "magnetic_order": "antiferromagnetic"}, "notes_on_the_results": {"notes": ["Among the atoms of F, Vzz lies along 3 different directions.", "By Löwdin's projections, F's p orbital along the axis of Vzz holds 1.84 electrons, and the two across it 1.97 each on average. These counts move charge from anions to cations, so they compare only between sites with like neighbours, and to about 0.03 electron. In our tests an imbalance of under 0.2 electron followed the gradient poorly.", "The remaining notes are on the crystal's structure and ground state.", "Learned potentials relaxed some other structures of this formula and put them higher, and DFT didn't calculate them, so one may still be lower."]}, "run_times": {"this_property": ["r²SCAN+U single point with electric field gradients (10 atoms, 7×7×7 k-mesh, spin-polarised): 14 s on 4 vCPUs (AMD EPYC).", "r²SCAN+U single point (10 atoms, 7×7×7 k-mesh, spin-polarised): 15 s on 4 vCPUs (AMD EPYC).", "Together these used 1.9 vCPU-minutes."]}}